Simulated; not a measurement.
{"formula": "RuO2", "space_group": "P4_2/mnm", "property": "vacancy", "of": {"defect": "O vacancy", "charge": 0}, "method": {"name": "r²SCAN supercell, relaxed in a fixed cell", "program": "dft", "known_error": "In 25 pure metals the vacancy's energy was 0.3 eV from the measured one on average and up to 1.1 eV off, and O's in twelve oxides 0.8 eV and up to 1.9; no alloy or metallic compound was checked, and of magnetic compounds only two oxides, whose O vacancies were 0.3 and 0.9 eV too high."}, "notes": ["It is in an antiferromagnetic supercell of 72 atoms that repeats every 9.3 Å.", "In the compound the chemical potential of O is at most its element's, and wherever it is lower, the vacancy costs less by as much.", "The remaining notes are on the crystal's structure and ground state.", "Without a U, r²SCAN can turn an insulating oxide or halide with moments into a metal.", "r²SCAN can give a metal moments that are too large, or that the real one lacks, and can choose the wrong order."], "caution": "The crystal's structure or ground state is in some doubt; see the notes after the results.", "structure": {"cell": {"a": 4.497, "c": 3.11}, "sites": [["Ru", "2a", 0, 0, 0], ["O", "4f", 0.3045, 0.3045, 0]], "relaxed_in": "r²SCAN", "starting_structure": "a measured one from the Crystallography Open Database"}, "values": {"formation_energy_with_its_atom_put_in_its_element_eV": 3.95, "the_same_with_no_atom_moved_eV": 4.07, "element_as": "O₂ molecules", "change_of_net_moment_muB": 0.8}, "ground_state": {"method": "r²SCAN", "program": "dft", "energy_above_hull_meV_per_atom": 0, "magnetic_order": "antiferromagnetic"}, "notes_on_the_results": {"notes": ["Relaxing moves the nearest atoms: 3 Ru by 0.03 Å outwards on average.", "A learned potential (PET-OMat) gave DFT its first guess, and found no other low minimum by pushing the atoms around this vacancy.", "The remaining notes are on the crystal's structure and ground state.", "The ground state leaves out spin–orbit coupling, which is strong on Ru, and can change or remove the moments, and with them the order and any gap."]}, "run_times": {"this_property": ["The learned potential PET-OMat, relaxations of a supercell with a vacancy (71 atoms, 1 defect position): 30 s on 16 vCPUs (Intel Xeon).", "r²SCAN relaxation in a fixed cell, 2 runs (3×3×3 k-mesh, spin-polarised): 9.4 min (72 atoms, 4 steps) and 29 min (71 atoms, 9 steps) on 16 vCPUs (AMD EPYC).", "r²SCAN single point, 2 runs (spin-polarised): 2.5 min (6 atoms, 2,520 k-points) and 3.9 min (71 atoms, 3×3×3 k-mesh) on 16 vCPUs (Intel Xeon).", "r²SCAN single point (6 atoms, 324 k-points, spin-polarised): 18 s on 4 vCPUs (AMD EPYC).", "r²SCAN single point (71 atoms, 210 k-points, spin-polarised): 68 min on 32 vCPUs (AMD EPYC).", "Together these used 48 vCPU-hours.", "Its runs, timed or not, include those on the perfect crystal, but not any shared ones behind its element's energy."]}}